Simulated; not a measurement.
{"formula": "MgTi2Se4", "space_group": "C2/m", "property": "plasma frequency and Fermi velocity", "method": {"name": "r²SCAN", "program": "The DFT code and BoltzTraP2 26.3.1", "known_error": "In our tests on 28 metals, its plasma frequencies missed the measured ones by 13% in the median and were mostly too high, most of all in the magnets Fe and FeSn, at 1.7 and 2.6 times the measured."}, "notes": ["BoltzTraP2 interpolated the bands from 3162 irreducible k-points. The sums over the Fermi surface are at 300 K, without spin–orbit coupling. The plasma frequency is Drude's, unscreened. All electrons are taken to have one mean free path λ, which isn't calculated. Correlations that make electrons heavier are left out.", "These are the figures of the magnetic order that is given, and can change much with that order.", "The remaining notes are on the crystal's structure and ground state.", "Without a U, r²SCAN can turn an insulating sulfide or selenide with moments into a metal, as r²SCAN did GaV₄S₈ in our tests, though most such metals had no gap in HSE06 either.", "r²SCAN can give a metal moments that are too large, or that the real one lacks, and can choose the wrong order."], "caution": "Some of these results are doubtful; see the notes after them.", "values": {"plasma_frequency_eV": 0.95, "rms_fermi_velocity_1e5_m_per_s": 1.68, "resistivity_times_mean_free_path_1e-16_ohm_m2": 107, "lowest_plasma_frequency_eV": 0.68, "highest_plasma_frequency_eV": 1.2, "resistivity_times_mean_free_path_along_best_axis_1e-16_ohm_m2": 76.6, "resistivity_times_mean_free_path_along_worst_axis_1e-16_ohm_m2": 154, "spin_polarisation_of_current_percent": 100}, "structure": {"cell": {"a": 13.949, "b": 3.668, "c": 6.39, "beta": 115.27}, "sites": [["Mg", "2a", 0, 0, 0], ["Ti", "4i", 0.2563, 0, 0.294], ["Se", "4i", 0.1193, 0, 0.4615], ["Se", "4i", 0.3596, 0, 0.0169]], "relaxed_in": "r²SCAN", "starting_structure": "a calculated one from the Alexandria database"}, "ground_state": {"method": "r²SCAN", "program": "dft", "energy_above_hull_meV_per_atom": 12, "magnetic_order": "ferromagnetic"}, "notes_on_the_results": {"notes": ["The plasma frequency is 1.20 eV along b, 0.88 at 19° from the normal to the bc plane and 0.68 at 19° from c, with a root mean square of 0.95.", "The resistivity times λ is 76.6 × 10⁻¹⁶ Ω m² along b, 118 at 31° from the normal to the ab plane and 154 at 12° from [10−1], with a harmonic mean of 107.", "The mean plasma frequency is 0.95 eV for the majority spin and 0.01 eV for the minority spin, which add in squares. In these sums the two spins have 0.25 and 0.00 states per eV and atom. With one relaxation time, the current's spin polarisation is 100%, in favour of the majority spin.", "In this method it has few carriers, whose number rests on a slight overlap of the bands, so these figures are only rough."]}, "run_times": {"this_property": ["r²SCAN single point with band energies, 9 runs (7 atoms, 648 k-points, spin-polarised): from 14 s (bands at 414 k-points) to 34 s (bands at 1,054 k-points) on 16 vCPUs, summing to 3.6 min.", "BoltzTraP2, band interpolation and Boltzmann transport, 4 runs (7 atoms, 5 bands): from 5 s (146 irreducible k-points) to 65 s (3,162 irreducible k-points) on 4 vCPUs (AMD EPYC), summing to 83 s.", "Together these used 63 vCPU-minutes."]}}